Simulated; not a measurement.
{"formula": "LaPtCuGa2", "space_group": "P4/nmm", "property": "plasma frequency and Fermi velocity", "method": {"name": "r²SCAN", "program": "The DFT code and BoltzTraP2 26.3.1", "known_error": "In our tests on 28 metals, its plasma frequencies missed the measured ones by 13% in the median and were mostly too high, most of all in the magnets Fe and FeSn, at 1.7 and 2.6 times the measured."}, "notes": ["BoltzTraP2 interpolated the bands from 660 irreducible k-points. The sums over the Fermi surface are at 300 K, without spin–orbit coupling. The plasma frequency is Drude's, unscreened. All electrons are taken to have one mean free path λ, which isn't calculated. Correlations that make electrons heavier are left out."], "structure": {"origin_choice": 2, "cell": {"a": 4.364, "c": 10.006}, "sites": [["La", "2c", 0.25, 0.25, 0.2472], ["Pt", "2c", 0.25, 0.25, 0.6327], ["Cu", "2a", 0.75, 0.25, 0], ["Ga", "2b", 0.75, 0.25, 0.5], ["Ga", "2c", 0.25, 0.25, 0.8828]], "relaxed_in": "r²SCAN", "starting_structure": "a calculated one from the Open Quantum Materials Database"}, "values": {"plasma_frequency_eV": 4.67, "rms_fermi_velocity_1e5_m_per_s": 5.0, "resistivity_times_mean_free_path_1e-16_ohm_m2": 12.1, "lowest_plasma_frequency_eV": 3.29, "highest_plasma_frequency_eV": 5.23, "resistivity_times_mean_free_path_along_best_axis_1e-16_ohm_m2": 9.55, "resistivity_times_mean_free_path_along_worst_axis_1e-16_ohm_m2": 26.0}, "ground_state": {"method": "r²SCAN", "program": "dft", "energy_above_hull_meV_per_atom": 13, "magnetic_order": "none"}, "notes_on_the_results": {"notes": ["The plasma frequency is 5.23 eV in the ab plane and 3.29 along c, with a root mean square of 4.67. On their own k-mesh, these sums have 0.64 states per eV and atom at the Fermi level.", "The resistivity times λ is 9.55 × 10⁻¹⁶ Ω m² in the ab plane and 26.0 along c, with a harmonic mean of 12.1."]}, "run_times": {"this_property": ["r²SCAN single point with band energies (10 atoms, 256 k-points, bands at 50 k-points): 13 s on 4 vCPUs (AMD EPYC).", "r²SCAN single point with band energies, 6 runs (10 atoms, 256 k-points): from 11 s (bands at 126 k-points) to 23 s (bands at 660 k-points) on 16 vCPUs (AMD EPYC), summing to 1.8 min.", "BoltzTraP2, band interpolation and Boltzmann transport, 4 runs (10 atoms, 8 bands): from 5 s (50 irreducible k-points) to 8 s (660 irreducible k-points) on 4 vCPUs (AMD EPYC), summing to 23 s.", "Together these used 31 vCPU-minutes."]}}